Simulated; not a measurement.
{"title": "the first reaction of F₂ near the Ge–Si back bond of (*Si)₂GeF₂, on Si(100)-(2×1), with one F on each dimer atom (after 1 F₂)", "sort": "an etchant's first reaction at a bond", "process": "chemical etching, by neutral molecules or atoms in a vacuum, with no ions, light or solvent", "equation": "the surface + F₂(g) → F (on a further Si45) + F (on its neighbour Si48 and a further Si56), with the surface's Si48–Si56 parted", "notation": "A star marks an atom that is bound to the rest of the solid, a dot a dangling bond, and (g) one molecule or atom in the gas.", "surface": "Si(100)-(2×1), with one F on each dimer atom. Ge took the place of the reacting Si atom. The surface had already been through (*Si)₂(*SiF)GeF + F₂(g) → (*Si)₂GeF₂ + *SiF₂. Each earlier step gave the lowest such product that a search found, whatever its barrier.", "molecules": ["F₂, fluorine"], "method": {"slab": "The slab was cut from the bulk crystal, with 7 atomic layers and an H-capped back. The lowest 2 layers and their H are held. For this record DFT relaxed all but the 32 held atoms of the slab's 82 (GeSi₅₅H₁₆F₁₀), in a periodic cell of 10.87 by 10.87 Å at 90° (1.18 nm²) that is 25 Å high.", "dft": "Plane-wave PAW DFT, with a cutoff of 570 eV (around which the plane waves fade out), a 2×2 mesh of k-points shifted from Γ by 0.5 and 0.5 of a step, Gaussian smearing of 0.01 eV and a dipole correction. Each gas is one molecule in a box, at the same cutoff. Structures were converged on r²SCAN+rVV10's own forces, to 0.03 eV/Å unless a doubt says otherwise, by our optimiser, in which a learned potential only chooses the next point. Each energy is then a single point with a search for lower electronic states, magnetic ones included. The values in HSE06-D3(BJ), rev-vdW-DF2 and RPBE are such single points on r²SCAN+rVV10's structures, and not those methods' own minima or saddles. RPBE has no dispersion term, so can put a state that dispersion binds, as it does a large adsorbed molecule, far too high.", "search": "Paths were searched with the potential PET-MAD (PET-MAD-S 1.6, learned from r²SCAN without spin), with D3(BJ) added. From 5 choices of reacting atoms it relaxed 80 poses with the bonds half made, tried to climb from 16 of them to saddles, and drove the bonds from 10 other starts, and found 10 paths, repeats included. The choices were of these sorts: end on; side on. 2 of the lowest paths were then tried in DFT. The record gives one that runs downhill from the gas if there is one, and otherwise the lowest, preferring those without side reactions. Each saddle has a negative curvature in DFT, and was followed down on both sides. A lower path, or another reaction altogether, may exist. Any barrier between the gas and the path's start wasn't searched for in DFT. Beside those counts, a second search from 40 new starts, with another learned potential, offered DFT no further path. Paths that begin after some other reaction were refused.", "zero_point_terms": "They are harmonic, from the vibrations of 8 atoms at and around the reacting bonds, with all the others held.", "warnings": "The optimiser's points go through the program's interface for dynamics, which can warn of a trajectory's energy whenever the search jumps to an unrelated structure. A real change of electronic state at a given structure shows against its single point, and is then listed as a doubt."}, "known_errors": ["Where 17 saddles from the same search were set against experiments, mostly for small molecules on silicon and metals, r²SCAN+rVV10's energy from the gas was off by 0.38 eV on average (70% of their mean size), and too low in 16. Against seven measured activation energies of eliminations from silanes, halodisilanes and germanes in the gas, r²SCAN+rVV10 with zero-point terms was off by 0.18 eV on average (8%), and missed our mark on the changes between like reactions (0.28 eV off, or about 100% of their mean size). On those molecules ωB97M-V (7%) and CCSD(T) (5%) met our marks. The highest step of one atom's removal didn't predict the measured activation energies of eight whole etches of Si and SiO₂, and missed our mark. Three of those, all by halogens or their atoms, had a stage for which no path to a stable product was found, and the other five were off by 0.8 eV on average (about 80%).", "In a random 44 steps with a whole barrier, a harder search from another seed moved that by a mean 0.04 eV (3%), and lowered no highest saddle by over 0.05 eV, but in two it found only a barrier 0.3 or 0.5 eV (5 or 48%) higher. Of eight with a partial or stray path, it lowered one by 1.05 eV (75% of those barriers' mean). Of 11 with no barrier, it gave a saddle in one. ", "Energies are electronic ones, extrapolated to no smearing, with no zero-point, thermal or entropy terms and no spin–orbit coupling. They hold for this slab and coverage, and the slab's size wasn't varied for this case.", "A surface that earlier steps prepared may not be in its lowest form. ", "Only this bond was searched, so the etchant may react more easily at another. "], "doubts": ["Some of these results are doubtful; see the notes after them."], "reacting_bonds": {"mechanism_searched": "A search for the cleavage of just this bond found no path from the whole etchant and surface. So this one asked only for one F–F bond's parting beside it, and the equation tells what followed.", "how_the_search_began": "end on", "bonds_to_break": ["F83–F84"], "pairs_that_the_search_drew_together": ["Si48–F83"]}, "outcome": "One saddle was found on the path.", "values": [{"quantity": "barrier", "definition": "The energy of the saddle less that of the path's start.", "eV": {"r²SCAN+rVV10": 0.03, "HSE06-D3(BJ)": 0.03, "rev-vdW-DF2": 0.04, "RPBE": 0.06}, "agreement": "The slab's 3 methods with dispersion span 0.01 eV.", "zero_point_term_to_add_eV": {"r²SCAN+rVV10": -0.01}}, {"quantity": "saddle's energy from the gas", "definition": "The energy of the saddle less that of the reactants apart. It's negative where the saddle lies below the gas's level.", "eV": {"r²SCAN+rVV10": -0.15, "HSE06-D3(BJ)": 0.02, "rev-vdW-DF2": -0.06, "RPBE": 0.28}, "agreement": "The slab's 3 methods with dispersion lie on both sides of zero, and span 0.17 eV, or 113% of r²SCAN+rVV10's value. RPBE, without dispersion, has the opposite sign to r²SCAN+rVV10.", "zero_point_term_to_add_eV": {"r²SCAN+rVV10": 0.01}}, {"quantity": "reverse barrier", "definition": "The energy of the saddle less that of the path's end.", "eV": {"r²SCAN+rVV10": 5.53, "HSE06-D3(BJ)": 5.36, "rev-vdW-DF2": 5.32, "RPBE": 4.85}, "agreement": "The slab's 3 methods with dispersion span 0.21 eV, or 4% of r²SCAN+rVV10's value.", "zero_point_term_to_add_eV": {"r²SCAN+rVV10": -0.04}}, {"quantity": "largest rise", "definition": "Each method's own largest rise from one state to a later one, between the reactants and the products, among the states that it calculated. In r²SCAN+rVV10 it's from the path's start to the saddle.", "eV": {"r²SCAN+rVV10": 0.03, "HSE06-D3(BJ)": 0.03, "rev-vdW-DF2": 0.04, "RPBE": 0.28}, "agreement": "The slab's 3 methods with dispersion span 0.01 eV.", "zero_point_term_to_add_eV": {"r²SCAN+rVV10": -0.01}}, {"quantity": "adsorption energy", "definition": "The energy of the path's start less that of the reactants apart. It's negative where the gas binds, before it reacts. Only places near the reacting sites were searched.", "eV": {"r²SCAN+rVV10": -0.18, "HSE06-D3(BJ)": -0.02, "rev-vdW-DF2": -0.1, "RPBE": 0.22}, "agreement": "The slab's 3 methods with dispersion agree on the sign, and span 0.16 eV, or 89% of r²SCAN+rVV10's value. RPBE, without dispersion, has the opposite sign to r²SCAN+rVV10.", "zero_point_term_to_add_eV": {"r²SCAN+rVV10": 0.02}}, {"quantity": "reaction energy", "definition": "The energy of the path's end less that of the reactants apart. It's negative where the step releases energy. The product is the minimum in which this path ends, and may not be the lowest.", "eV": {"r²SCAN+rVV10": -5.68, "HSE06-D3(BJ)": -5.35, "rev-vdW-DF2": -5.38, "RPBE": -4.57}, "agreement": "The slab's 3 methods with dispersion agree on the sign, and span 0.33 eV, or 6% of r²SCAN+rVV10's value. RPBE, without dispersion, has the same sign as r²SCAN+rVV10.", "zero_point_term_to_add_eV": {"r²SCAN+rVV10": 0.05}}], "rate_constants": {"about": "log₁₀ of rates in s⁻¹ over one saddle at one site, by harmonic transition-state theory. Each takes its method's energies, and r²SCAN+rVV10's quantum vibrations of the atoms that the zero-point terms cover, with those under 50 cm⁻¹ raised to that. The spread is that of the methods with dispersion. It isn't the whole error, since tunnelling, other paths, anharmonic motion and the other atoms' entropy are left out. None is given where a barrier is too low for the theory, or from a molecule that the method binds by under 3kT. They haven't been checked against measurements, and aren't rates of growth or etching.", "tables": [{"of": "From the gas over the saddle. It's for a free site and an ideal gas at 1 Torr, and holds while adsorbed molecules mostly desorb again. None is given where they would mostly fill the site.", "rates": [{"celsius": 25, "log10_per_second": {"r²SCAN+rVV10": null, "HSE06-D3(BJ)": 2.5, "rev-vdW-DF2": 3.8, "RPBE": -1.9}}, {"celsius": 250, "log10_per_second": {"r²SCAN+rVV10": 4.6, "HSE06-D3(BJ)": 3.0, "rev-vdW-DF2": 3.7, "RPBE": 0.4}, "spread_in_decades": 1.6}, {"celsius": 600, "log10_per_second": {"r²SCAN+rVV10": 4.3, "HSE06-D3(BJ)": 3.3, "rev-vdW-DF2": 3.8, "RPBE": 1.8}, "spread_in_decades": 1.0}]}, {"of": "Backwards from the path's end over the saddle.", "rates": [{"celsius": 25, "log10_per_second": {"r²SCAN+rVV10": -79.1, "HSE06-D3(BJ)": -76.3, "rev-vdW-DF2": -75.5, "RPBE": -67.6}, "spread_in_decades": 3.6}, {"celsius": 250, "log10_per_second": {"r²SCAN+rVV10": -38.9, "HSE06-D3(BJ)": -37.3, "rev-vdW-DF2": -36.9, "RPBE": -32.4}, "spread_in_decades": 2.0}, {"celsius": 600, "log10_per_second": {"r²SCAN+rVV10": -17.6, "HSE06-D3(BJ)": -16.6, "rev-vdW-DF2": -16.4, "RPBE": -13.7}, "spread_in_decades": 1.2}]}]}, "notes": ["In the potential, 10 of the 10 paths that were found reached the product with no saddle."], "states": {"about": "All of these are r²SCAN+rVV10's, unless a key names another method. An atom's number is its place in the cell, and a bonded neighbour is any atom within about 1.3 times the sum of the covalent radii, which at a saddle can be a mere contact. Energies count from the surface before the step, with any arriving gas far away. An imaginary wavenumber is from DFT's curvature along a direction that the optimiser's model gave, so its size is a lower limit. Bader's charges are left out where their basins were doubtful, and on a slab with covalent bonds between like atoms, where their signs can mislead. Löwdin's are on another scale, and are too positive by the electrons that their orbitals miss, as their mean shows. A slab's gap and edges are those of the whole thin slab at its k-points, surface states and underside included, so they aren't the material's own. Those points omit Γ, so they can overstate even the slab's gap, and serve only to compare states. Where a molecule has no bound empty level, its LUMO is a state of its box. The dipole is the whole cell's, and is positive where its positive end is on top.", "in_order": [{"state": "the surface before the step", "is": "a minimum", "bonded_neighbours_Å": {"Si48": "Si56 2.35, Si36 2.35, Si33 2.37, Ge49 2.39"}, "loewdin_charges_e": {"Si48": -0.05, "mean of all atoms": 0.04}, "gap_eV": {"r²SCAN+rVV10": 1.43, "HSE06-D3(BJ)": 1.89}, "band_edges_from_the_vacuum_eV": {"r²SCAN+rVV10": {"highest_filled": -6.88, "lowest_empty": -5.45}, "HSE06-D3(BJ)": {"highest_filled": -7.26, "lowest_empty": -5.37}}, "dipole_e_Å": -1.13}, {"state": "the arriving gas", "is": "a molecule of F₂", "lengths_Å": {"F83–F84": 1.4}, "bonded_neighbours_Å": {"F83": "F84 1.40", "F84": "F83 1.40"}, "loewdin_charges_e": {"F83": 0.02, "F84": 0.02, "mean of all atoms": 0.02}, "homo_lumo_gap_eV": {"r²SCAN+rVV10": 4.73, "HSE06-D3(BJ)": 7.19}}, {"state": "the path's start", "is": "a minimum", "energy_eV": -0.18, "lengths_Å": {"F83–F84": 1.4, "Si48–F83": 3.69}, "bonded_neighbours_Å": {"Si48": "Si56 2.35, Si36 2.36, Si33 2.38, Ge49 2.40", "F83": "F84 1.40", "F84": "F83 1.40"}, "loewdin_charges_e": {"Si48": -0.04, "F83": 0.01, "F84": 0.02, "mean of all atoms": 0.04}, "gap_eV": {"r²SCAN+rVV10": 1.32, "HSE06-D3(BJ)": 1.89}, "dipole_e_Å": -1.12}, {"state": "the saddle", "is": "a saddle", "energy_eV": -0.15, "lengths_Å": {"F83–F84": 1.4, "Si48–F83": 3.29}, "imaginary_wavenumber_per_cm": 59, "bonded_neighbours_Å": {"Si48": "Si56 2.36, Si36 2.36, Si33 2.38, Ge49 2.40", "F83": "F84 1.40", "F84": "F83 1.40"}, "loewdin_charges_e": {"Si48": -0.05, "F83": 0.0, "F84": 0.04, "mean of all atoms": 0.04}, "gap_eV": {"r²SCAN+rVV10": 1.0, "HSE06-D3(BJ)": 1.88}, "dipole_e_Å": -1.09}, {"state": "the path's end", "is": "a minimum", "energy_eV": -5.68, "lengths_Å": {"F83–F84": 2.6, "Si48–F83": 1.81}, "bonded_neighbours_Å": {"Si48": "F83 1.81, Si33 2.33, Si36 2.34, Ge49 2.38", "F83": "Si56 1.74, Si48 1.81", "F84": "Si45 1.69"}, "loewdin_charges_e": {"Si48": 0.45, "F83": -0.38, "F84": -0.52, "mean of all atoms": 0.05}, "gap_eV": {"r²SCAN+rVV10": 1.32, "HSE06-D3(BJ)": 1.73}, "dipole_e_Å": -1.13, "other_bonds_since_the_reactants": "Si45–F84 and Si56–F83 formed, and Si48–Si56 parted"}]}, "structures": {"about": "Positions in Å of the reacting groups and the atoms that hold them, with the vacuum along +z. The minima and saddles are r²SCAN+rVV10's. The slab is periodic in its plane, so two bonded atoms may be printed a cell apart.", "the path's start": "Si33 -0.03 5.43 12.47; Si36 2.73 2.74 12.30; Si45 -1.41 6.86 13.77; Si48 1.33 3.96 13.76; Ge49 2.59 5.58 15.00; Si56 0.48 2.13 14.97; F83 -0.13 4.77 17.05; F84 -0.24 6.14 17.35", "the saddle": "Si33 -0.03 5.43 12.47; Si36 2.73 2.75 12.31; Si45 -1.41 6.86 13.76; Si48 1.33 3.97 13.77; Ge49 2.59 5.59 15.01; Si56 0.48 2.12 14.97; F83 -0.10 4.96 16.56; F84 -0.18 5.97 17.54", "the path's end": "Si33 -0.11 5.50 12.39; Si36 2.75 2.70 12.32; Si45 -1.24 6.57 14.20; Si48 1.48 4.25 13.54; Ge49 2.74 5.75 14.90; Si56 0.36 1.68 15.22; F83 0.85 3.33 14.96; F84 -0.49 5.54 15.30"}, "notes_on_the_results": {"doubts": ["By the path's end, Si48–Si56 parted too. The search didn't ask for that, and the energies include it.", "At the saddle none of the step's own bonds is clearly forming or breaking: each is either well beyond a bond's length or little changed by the unstable mode, in which F83 moves most. So it's either a very loose saddle or that of another motion on the way, such as a group's turning. Values that rest on it are this path's, and a better path may lie lower."]}, "run_times": ["r²SCAN+rVV10 relaxation, with the learned potential PET-MAD choosing the steps, 11 runs (80 to 84 atoms): 28 to 89 s each on 16 vCPUs (AMD EPYC, Intel Xeon).", "r²SCAN+rVV10 single point, with a search for lower electronic states, 14 runs (80 to 84 atoms): 47 to 185 s each on 16 vCPUs (AMD EPYC, AMD EPYC 9755, Intel Xeon).", "search for the lowest product with the learned potential PET-MAD and D3(BJ), 2 runs (82 to 84 atoms): 148 to 406 s each on 16 vCPUs (AMD EPYC, Intel Xeon).", "r²SCAN+rVV10 relaxation of a molecule in the DFT code, with the learned potential PET-MAD choosing the steps (2 atoms): 16 s on 8 vCPUs (AMD EPYC).", "r²SCAN+rVV10 single point of a molecule in the DFT code, with a search for lower electronic states (2 atoms): 18 s on 8 vCPUs (AMD EPYC).", "relaxations with the learned potential PET-MAD and D3(BJ) (82 atoms): 217 s on 8 vCPUs (AMD EPYC).", "search for the step's paths with the learned potential PET-MAD and D3(BJ), 2 runs (84 atoms): 1,263 to 3,869 s each on 16 vCPUs (AMD EPYC).", "starts for a second search with the learned potential PET-MAD and D3(BJ), 2 runs (84 atoms): 246 to 285 s each on 8 vCPUs (AMD EPYC).", "searches for saddles and their ends with a learned potential, and not DFT, 2 runs (84 atoms): 189 to 221 s each on one shared H100.", "rev-vdW-DF2 single point of a molecule in the DFT code, with a search for lower electronic states (2 atoms): 8 s on 8 vCPUs (AMD EPYC).", "RPBE single point of a molecule in the DFT code, with a search for lower electronic states (2 atoms): 5 s on 8 vCPUs (AMD EPYC).", "HSE06-D3(BJ) single point of a molecule in the DFT code, with a search for lower electronic states (2 atoms): 14 s on 8 vCPUs (AMD EPYC).", "ωB97M-V single point of a molecule in the DFT code, with a search for lower electronic states (2 atoms): 33 s on 8 vCPUs (AMD EPYC).", "rev-vdW-DF2 single point, with a search for lower electronic states, 3 runs (82 to 84 atoms): 41 to 66 s each on 16 vCPUs (AMD EPYC).", "RPBE single point, with a search for lower electronic states, 3 runs (82 to 84 atoms): 39 to 49 s each on 16 vCPUs (AMD EPYC).", "HSE06-D3(BJ) single point, with a search for lower electronic states, 2 runs (82 to 84 atoms): 18 to 21 s each on one H200.", "ωB97M-V single point, with a search for lower electronic states, 2 runs (82 to 84 atoms): 38 to 46 s each on one H200.", "r²SCAN+rVV10 force constants by finite differences in the DFT code, 6 runs (82 to 84 atoms): 532 to 1,196 s each on 16 vCPUs (AMD EPYC 9755).", "r²SCAN+rVV10 force constants by finite differences in the DFT code (2 atoms): 20 s on 8 vCPUs (AMD EPYC).", "r²SCAN+rVV10 search for saddles and their ends in the DFT code, with the learned potential PET-MAD choosing the steps (84 atoms): 1,185 s on 16 vCPUs (AMD EPYC).", "rev-vdW-DF2 single points on 3 structures in the DFT code, with a search for lower electronic states (84 atoms): 223 s on 16 vCPUs (AMD EPYC).", "RPBE single points on 3 structures in the DFT code, with a search for lower electronic states (84 atoms): 123 s on 16 vCPUs (AMD EPYC).", "HSE06-D3(BJ) single points on 3 structures in the DFT code, with a search for lower electronic states (84 atoms): 40 s on one H200.", "search for open lines to the bond with the learned potential PET-MAD and D3(BJ) (84 atoms): 741 s on 16 vCPUs (AMD EPYC).", "r²SCAN+rVV10 search for a direct attack in the DFT code, with the learned potential PET-MAD choosing the steps, 2 runs (84 atoms): 456 to 479 s each on 16 vCPUs (AMD EPYC).", "search for an intact product with the learned potential PET-MAD and D3(BJ) (84 atoms): 355 s on 16 vCPUs (AMD EPYC).", "HSE06-D3(BJ) single point, with a search for lower electronic states (84 atoms): 420 s on 16 vCPUs (Intel Xeon).", "ωB97M-V single point, with a search for lower electronic states (84 atoms): 1,765 s on 16 vCPUs (Intel Xeon)."]}